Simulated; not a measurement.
{"formula": "Mg2Pd4In3", "space_group": "P-3m1", "property": "orbital make-up of the electronic states", "method": {"name": "r²SCAN, with Löwdin's projections of the states", "program": "our DFT code", "known_error": "In our tests on 61 crystals, our DFT code and VASP agreed within 0.05 eV on a centre and 1 point on a share nine times in ten, but another choice of orbitals often changes a share by 10 to 60% of itself, and typically moves a centre by 0.1 eV, or by 0.3 for an early metal's d and 0.7 for a metal's p."}, "notes": ["Our DFT code projects the states on free atoms' orbitals, made orthogonal by Löwdin's method, and our own script averages over energy, so counts and shares are approximate.", "A shell's centre is the mean energy of the middle 80% of its filled states, over all its element's atoms, and its marks are the means around their 10% and 90% points. Its count includes its share of the bonds, so a formally empty shell has one too.", "Energies are from the Fermi level, and states are counted down to −12 eV, or −17 for In 5s and In 5p. A shell may have gaps between its marks, so its centre is a mean and needn't be a level. Weight in a distant band can pull a mark far out, and the centre too.", "Densities of states are of both spins, and are converged to about 5%, except beside narrow peaks and in dips. Those at the Fermi level are averaged over about 0.1 eV, so beside a steep edge they take in its tail.", "The rest of the states lies in shells that aren't named, such as most elements' outer s, or in no orbital, as between the atoms. Most metals' empty p shells aren't projected on, so their neighbours' counts and shares take in part of that weight.", "These states are calculated without spin–orbit coupling, which would split In 5p."], "values": {"filled_shells": {"Pd 4d": {"electrons_per_atom": 9.5, "centre_eV": -3.18, "lower_mark_eV": -4.5, "upper_mark_eV": -1.9}, "In 5s": {"electrons_per_atom": 1.2, "centre_eV": -6.28, "lower_mark_eV": -8.6, "upper_mark_eV": -1.5}, "In 5p": {"electrons_per_atom": 2.4, "centre_eV": -3.42, "lower_mark_eV": -6.7, "upper_mark_eV": -0.5}}, "states_at_the_fermi_level_per_eV_per_atom": 0.33, "mean_states_per_eV_per_atom_in_ranges_from_the_fermi_level": {"−1.5 to 0 eV": 0.35, "−0.3 to 0 eV": 0.35, "0 to 0.3 eV": 0.34, "0 to 1.5 eV": 0.26}, "shares_at_the_fermi_level_percent": {"In 5p": 44, "Pd 4d": 29, "In 5s": 8, "the rest": 19}, "states_at_the_fermi_level_per_eV_per_atom_of_its_element": {"Pd 4d": 0.22, "In 5s": 0.081, "In 5p": 0.44}}, "structure": {"cell": {"a": 4.572, "c": 8.676}, "sites": [["Mg", "2d", "1/3", "2/3", 0.2093], ["Pd", "2c", 0, 0, 0.3253], ["Pd", "2d", "1/3", "2/3", 0.8951], ["In", "1a", 0, 0, 0], ["In", "2d", "1/3", "2/3", 0.5815]], "relaxed_in": "r²SCAN", "starting_structure": "a calculated one from the Alexandria database"}, "ground_state": {"method": "r²SCAN", "program": "our DFT code", "energy_above_hull_meV_per_atom": 64, "magnetic_order": "none"}, "notes_on_the_results": {"notes": ["Within 1.5 eV of the Fermi level the density of states, per eV and atom and averaged over about 0.1 eV, is highest (0.48) at −0.65 eV. Within 1.5 eV of the Fermi level it is lowest (0.20) at the upper end of that range."]}, "run_times": {"this_property": ["Our DFT code, r²SCAN single point with density of states (9 atoms, 324 k-points, 2,312-point k-mesh for the density of states): 17 s on 16 vCPUs (AMD EPYC)."]}}